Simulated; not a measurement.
{"formula": "K2CaV2O7", "space_group": "P-1", "property": "refractive index and optical absorption", "method": {"name": "r²SCAN by independent particles, moved to HSE06's gap, without excitons, local fields, phonons or spin–orbit coupling", "program": "dft", "known_error": "In our tests on 54 crystals with direct gaps over 1.2 eV, it missed the refractive index measured below the gap by 3% on average, while Abbe numbers were about a quarter too high, and absorption near the edge was often only half the measured."}, "notes": ["The onsets share the error of HSE06's gap. In our tests on 35 oxides of early transition metals to which it gave over 4 eV, HSE06's gap was always wider than the measured one, mostly an edge of absorption, by 1.0 eV on average.", "Coordinates of k are in the reciprocal axes of the conventional cell.", "The remaining notes are on the crystal's structure and ground state.", "In a chromate or an alkali metal's vanadate, the gap in r²SCAN can be too wide, as four were by 15 to 23% in our tests."], "structure": {"cell": {"a": 5.799, "b": 7.148, "c": 10.433, "alpha": 99.64, "beta": 105.84, "gamma": 106.34}, "sites": [["K", "2i", 0.0775, 0.2225, 0.448], ["K", "2i", 0.3701, 0.109, 0.2112], ["Ca", "2i", 0.2792, 0.2718, 0.858], ["V", "2i", 0.1253, 0.7172, 0.8966], ["V", "2i", 0.2985, 0.7003, 0.3602], ["O", "2i", 0.0248, 0.7535, 0.0309], ["O", "2i", 0.0984, 0.8343, 0.3336], ["O", "2i", 0.1356, 0.442, 0.2535], ["O", "2i", 0.2211, 0.9373, 0.8557], ["O", "2i", 0.3724, 0.6859, 0.5232], ["O", "2i", 0.3732, 0.6266, 0.9287], ["O", "2i", 0.4379, 0.1969, 0.679]], "relaxed_in": "r²SCAN", "starting_structure": "a calculated one from the Materials Cloud three-dimensional crystals database, as copied in the data set Massive Atomic Diversity"}, "values": {"refractive_index_at_long_wavelengths": 1.82, "electronic_permittivity": 3.3, "refractive_index_at_589_nm": 1.86, "refractive_index_at_589_nm_by_polarisation": {"at 49° from b": 1.79, "at 42° from b": 1.87, "at 26° from c": 1.91}, "birefringence_at_long_wavelengths": 0.107, "birefringence_at_589_nm": 0.114, "abbe_number": 29, "onset_of_direct_absorption_at_1_per_μm_eV": 5.08, "onset_above_band_gap_eV": 0.05, "onset_of_direct_absorption_at_10_per_μm_eV": 5.34, "direct_absorption_at_589_nm_per_μm": 0, "efficiency_of_an_ideal_solar_cell_0.5_μm_thick_by_direct_absorption_percent": 0.0}, "ground_state": {"method": "r²SCAN", "program": "dft", "energy_above_hull_meV_per_atom": 0, "magnetic_order": "none"}, "notes_on_the_results": {"notes": ["Every transition is moved up by 1.23 eV, which makes the least direct gap 5.08 eV, as in HSE06. The band gap in HSE06 is 5.04 eV, and without phonons nothing is absorbed between the two.", "The transition across r²SCAN's least direct gap, at the zone-boundary point k = (0, 0.5, −0.5), is weak: its Kane energy 2|p|²/m is 0.11 eV, as a mean over polarisations. The first transition at that point whose mean Kane energy is 1 eV or more lies 1.07 eV higher.", "Some polarisation reaches 1 per μm at 5.08 eV, and at 5.19 eV all of them do, a spread of 0.12 eV. The first polarisation lies at 36° from c and the last nearly perpendicular to the ac plane, 90° apart.", "Up to 12 eV, the mean ε₂, smoothed, has 5 peaks, of which the lowest in energy and the most prominent are 3.9 at 6.0 eV, 3.6 at 6.6 eV, 4.4 at 9.1 eV and 3.5 at 10.3 eV."]}, "run_times": {"this_property": ["HSE06 single point with band energies (24 atoms, 18 k-points, bands at 8 k-points): 38 s on 16 vCPUs (AMD EPYC).", "r²SCAN single point with independent-particle optics, 2 runs (24 atoms, 60 k-points): 24 s (1 k-point for the optics, 74 empty bands) and 6.6 min (109 empty bands) on 16 vCPUs (AMD EPYC).", "Together these used 2.0 vCPU-hours."]}}